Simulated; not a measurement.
{"formula": "KFe(HSO4)(SO4)·2H2O", "space_group": "P1", "property": "magnetic ordering temperature, exchange couplings and magnons", "method": {"name": "r²SCAN+U (U = 2.5 eV on Fe) fit to collinear orders' energies, with a classical Monte Carlo", "program": "The DFT code and UppASD 6.0.2", "known_error": "On oxides and fluorides with a U it was mostly too low, and came within a quarter of the measured ordering temperature for 7 of 9 in our first test but only 1 of 11 in a second, where it gave 0.1 to 2 times the measured one, and it was far too high for a ferromagnetic iodide."}, "notes": ["These values belong to the calculated collinear order, which may well not be the real one, and another order would have others.", "The couplings are from the energies of collinear orders, with the relaxed crystal held. 14 runs were made, in cells of up to 38 atoms. The k-meshes have 24 to 36 points.", "The remaining notes are on the crystal's structure and ground state.", "In our tests on oxides, the gap in r²SCAN with a U missed measured ones by 0.5 eV on average, and was about as often too wide as too narrow.", "r²SCAN+U can choose the wrong magnetic order, or give one to a crystal that really has none."], "caution": "The crystal's structure or ground state is in some doubt; see the notes after the results.", "structure": {"cell": {"a": 4.579, "b": 5.851, "c": 8.225, "alpha": 103.21, "beta": 99.07, "gamma": 96.22}, "sites": [["K", "1a", 0.0173, 0.0017, -0.0016], ["Fe", "1a", 0.9982, 0.0003, 0.5082], ["H", "1a", 0.0602, 0.654, 0.6771], ["H", "1a", 0.3814, 0.7184, 0.6406], ["H", "1a", 0.4909, 0.5264, 0.0174], ["H", "1a", 0.6068, 0.2682, 0.3861], ["H", "1a", 0.9131, 0.3367, 0.3345], ["S", "1a", 0.3794, 0.6762, 0.2626], ["S", "1a", 0.606, 0.316, 0.7503], ["O", "1a", 0.1957, 0.7786, 0.6534], ["O", "1a", 0.2033, 0.8713, 0.2956], ["O", "1a", 0.2065, 0.4419, 0.2319], ["O", "1a", 0.3531, 0.2811, 0.605], ["O", "1a", 0.4857, 0.6957, 0.0956], ["O", "1a", 0.4938, 0.2988, 0.9083], ["O", "1a", 0.6431, 0.7095, 0.3977], ["O", "1a", 0.7792, 0.5521, 0.7764], ["O", "1a", 0.791, 0.1241, 0.7137], ["O", "1a", 0.784, 0.207, 0.3554]], "relaxed_in": "r²SCAN+U (U = 2.5 eV on Fe)", "starting_structure": "a calculated one from the Materials Project"}, "values": {"curie_temperature_K": null}, "ground_state": {"method": "r²SCAN+U", "program": "dft", "energy_above_hull_meV_per_atom": 2, "magnetic_order": "ferromagnetic", "kind_of_order_is_decided_in_this_method": false}, "notes_on_the_results": {"notes": ["They are fitted to E = −Σ J e·e over pairs of unit vectors, so a positive J favours parallel spins. There are 7 couplings, out to 9.1 Å, which take in those of longer bonds. The fit has no separate term for one bond within that reach, at 7.81 Å, so its coupling is either missing or taken in by others. They have as many terms as there are energies, so nothing tests the fit. The spins are Fe 4.0 μB, by the orders' net moments.", "No coupling reaches 0.01 meV, so its spins are as good as free, and there are no values.", "The remaining notes are on the crystal's structure and ground state.", "The magnetic order is undecided, since the lowest states are too close to rank with confidence.", "The gap depends on the order: in r²SCAN+U and on the same k-points, another state, with opposed spins and no net moment, has a gap that is 0.07 eV wider."]}, "run_times": {"this_property": ["r²SCAN+U single point, 14 runs (38 atoms, spin-polarised): from 19 s (24 k-points) to 49 s (36 k-points) on 16 vCPUs (Intel Xeon), summing to 6.9 min."]}}